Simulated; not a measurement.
{"formula": "CaMgGe", "space_group": "Pnma", "property": "point defect", "of": {"defect": "Li on Ca's site"}, "method": {"name": "HSE06 supercell at one k-point, with the atoms held where r²SCAN left them after a search in PBEsol, and corrected for its size", "program": "VASP 6.6.1, with our DFT code for the band gap and the permittivities, and pydefect 0.10.1 for the correction", "known_error": "Only two deep acceptors' levels were checked, which were 0.06 and 0.13 eV deeper than measured."}, "notes": ["Only the nearest neighbours are listed, so longer bonds may be left out.", "A shallow level's depth isn't the hybrid's own, since the model takes its mass and permittivity from the study in r²SCAN."], "caution": "Some of these results are doubtful; see the notes after them.", "values": {"host_band_gap_eV": 0.29, "stable_charges": [0, -1], "transition_levels": [{"charges": "0/-1", "above_valence_band_eV": 0.0, "below_conduction_band_eV": 0.29, "kind": "shallow acceptor"}]}, "structure": {"cell": {"a": 7.5, "b": 4.439, "c": 8.33}, "sites": [["Ca", "4c", 0.0197, 0.25, 0.1805], ["Mg", "4c", 0.1428, 0.25, 0.5634], ["Ge", "4c", 0.2691, 0.25, 0.8856]], "relaxed_in": "r²SCAN", "starting_structure": "a calculated one from the Materials Project"}, "ground_state": {"method": "r²SCAN", "program": "our DFT code", "energy_above_hull_meV_per_atom": 0, "magnetic_order": "none"}, "notes_on_the_results": {"notes": ["Charges from +1 to −1 were calculated, in a supercell of 48 atoms whose images lie 11.2 Å apart. There, at one mean-value k-point, away from Γ, VASP relaxed six defect structures with PBEsol, and then, with r²SCAN, the best at each charge that the defect held. A relaxation stops, often at its first step in the second functional, once it is predicted to gain under 4 meV more in the first or 8 meV in the second, and that gain is counted. One that runs out of steps may have up to 50 meV left. The size correction (after Kumagai and Oba) uses a static permittivity of 24 to 28 by axis, from our DFT code's perturbation theory with r²SCAN. That functional gives this crystal a direct gap of only 0.28 eV, so the permittivity is a rough one, from a coarse k-mesh that avoids the points of high symmetry.", "VASP then ran HSE06 on two of the defect's structures and on the perfect cell, with the atoms held. Those are the states that were stable in r²SCAN or might become so, and the hybrid hasn't tested any other charge. The valence-band top is the perfect cell's highest level, moved by r²SCAN's step from its k-point to the true top, and the gap of 0.3 eV is HSE06's by our DFT code.", "As the Fermi level rises through the gap, the defect's charge goes from 0 to −1. (0/−1) is shallow: no deeper state of its hole was found, and a hydrogen-like model with a calculated band mass of 0.3 free-electron masses binds it by under 0.01 eV. No positive state was found to be stable in the gap.", "Counting from the valence-band top, the study from r²SCAN's energies, in the same gap, has (0/−1) shallow, under 0.01 eV from the valence-band top by a hydrogen-like model.", "At a charge of −1, it has 5 Ge at 2.96 to 3.29 Å, 6 Mg at 3.31 to 3.43 Å and 2 Ca at 3.60 Å, where Ca had 5 Ge at 3.09 to 3.22 Å, 6 Mg at 3.31 to 3.50 Å and 2 Ca at 3.75 Å.", "In HSE06 some of the charge is in a band at a charge of 0, so that state is left out.", "These further numbers aren't settled. A state at a charge of 0 isn't counted, since some of the charge is in a band. If it is counted, then by HSE06's own states, at 0 and −1, (0/−1) lies 0.10 eV inside the valence band. The energy of so spread a hole depends on the cell. At its one k-point, the perfect crystal's highest filled level lies 0.35 eV below the valence-band top, and the hole gains up to 0.12 eV by exchange with itself.", "The remaining notes are on the crystal's structure and ground state.", "Learned potentials relaxed some other structures of this formula and put them higher, and DFT didn't calculate them, so one may still be lower.", "In r²SCAN, a gap as narrow as this crystal's is often half the real one, or less."]}, "run_times": {"this_property": ["Our DFT code, r²SCAN single point (12 atoms, 45 k-points): 7 s on 4 vCPUs (AMD EPYC).", "Our DFT code, HSE06 single point with band energies, 2 runs (12 atoms, 54 k-points, bands at 4 k-points): 96 s to 2.0 min each on 16 vCPUs (AMD EPYC).", "Our DFT code, r²SCAN single point with band energies (12 atoms, 72 k-points, bands at 4 k-points): 12 s on 4 vCPUs (AMD EPYC).", "Our DFT code, r²SCAN DFPT permittivity and Born charges with their ground state (12 atoms, 45 k-points): 3.3 min on 16 vCPUs (AMD EPYC).", "Our DFT code, r²SCAN DFPT Γ-point phonons with their ground state (12 atoms, 45 k-points): 9.2 min on 16 vCPUs (AMD EPYC).", "pydefect, finite-size charge corrections, 6 runs: 2 s each on 4 vCPUs (AMD EPYC), summing to 12 s.", "Its runs, timed or not, include those on the perfect crystal, and the semilocal search for the defect's structures."]}}